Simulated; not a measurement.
{"material": "Zr₂Ag on c-BN(001)", "family": "contacts to nitride semiconductors", "design": {"semiconductor": "c-BN", "face": "(001)", "contact": "Zr2Ag"}, "name": "Zr₂Ag on c-BN(001)", "semiconductor": "c-BN", "semiconductor_face": "(001)", "contact": "Zr2Ag", "contact_structure": "relaxed from COD 1509570", "contact_space_group": "I4/mmm", "spin": "none, so any magnetic order is left out", "terminating_element": null, "segregated_element": null, "method": "Periodic cells of alternating semiconductor and contact, each with two interfaces and its own orientation of the contact, which takes the strain. The learned potential PET-MAD chose each cell's endings and arrangement. Our DFT code then relaxed all but the semiconductor's middle in r²SCAN (PAW, 480 eV). A barrier joins r²SCAN's Fermi level to the bulk's HSE06 band edges through the electrostatic potential in that middle, with spin–orbit coupling in the valence edge. It and the interface energy are means of the cell's two interfaces. The interface energy is against the bulk semiconductor and the strained contact, whose strain energy is the learned potential's, at the chemical potentials given, which are in the middle of any range that is left free, and against the pure element for any added atoms. That with no reservoir has each cell at the potentials that favour it least, of those that the two crystals allow. A relaxation has settled once its forces are under 0.12 eV/Å and the next step promises under 0.03 eV, or once they are under 0.35 eV/Å and two steps have gained under 0.03 eV.", "check_against_measurements": {"summary": "This method failed its comparison with measurements on such contacts. Against published electron barriers of 13 contacts on GaN and AlN, it was 1.16 eV off (root mean square), though studies of n-type and p-type layers differ by more than that among themselves. Within one study, the difference between two contacts was 1.00 eV off, which is worse than the 0.42 eV of predicting none. AlGaN₂, BN, most compounds and interface energies are unchecked. That comparison came before the search was made to favour stoichiometric faces, and a rerun of most of its cases was still worse than predicting none. The calculated gaps of GaN and AlN are 3.15 and 5.61 eV, against a measured 3.43 (Liu et al., MRS Proceedings) and 6.02 (Physical Review B 82, 075208, 2010). So these values are this method's, and aren't known to be a real contact's.", "properties": {}}, "notes": ["with one cell, the barrier is that of the arrangement found, and another search could give a different one", "every interface is clean and at 0 K; the search lets the outer 3 to 4 Å of each crystal mix, which for a reactive metal can take up most or all of the contact, as that may be only 11 Å thick", "the search is short and can miss the lowest arrangement, and the barriers have no image lowering or band bending", "the k-mesh is shifted to leave out the zone's centre, so states at a band's very edge aren't sampled; a negative barrier means that the Fermi level lies in the band, and its size is rough", "VASP supplied the band edges' small steps from the k-mesh to the true extrema, and the spin–orbit shift", "in choosing the cells, any more or less N than a stoichiometric face has was priced at whichever end of the semiconductor's range of chemical potentials favours it least"], "electron_barrier_eV": 2.91, "hole_barrier_eV": 2.87, "hse06_band_gap_eV": 5.78, "interface_energy_J_per_m2": 2.17, "interface_energy_with_no_reservoir_J_per_m2": 2.58, "values_are": "means over the cells", "cells_without_a_result": 0, "barrier_standard_error_eV": 0.27, "barrier_standard_error_is": "from the 0.27 eV by which such a contact's cells usually scatter", "chemical_potentials_against_the_elements_eV": {"B": -1.32, "N": -1.32, "Zr": -0.08, "Ag": -0.16}, "cells": [{"contact_face": "(001)", "contact_strains_percent": [-0.8, -0.8], "area_angstrom2": 52.2, "formula": "Ag15B74N76Zr30", "electron_barrier_eV": 2.91, "hole_barrier_eV": 2.87, "interface_energy_J_per_m2": 2.17, "k_mesh": [4, 4, 1], "largest_force_eV_per_angstrom": 0.23, "relaxation_settled": true, "thickest_mixed_layer_angstrom": 0.0, "contact_atoms": 45, "contact_atoms_over_3.6_angstrom_from_the_semiconductors": 27, "structure_from_the_learned_potential": {"lattice_angstrom": [[5.11, 5.11, 0.0], [-5.11, 5.11, 0.0], [1.092, 0.613, 35.17]], "species": ["Ag", "Ag", "Ag", "Ag", "Ag", "Zr", "Zr", "Zr", "Zr", "Zr", "B", "N", "N", "N", "N", "N", "N", "N", "B", "B", "B", "B", "B", "B", "B", "B", "N", "N", "N", "N", "N", "N", "N", "N", "B", "B", "B", "B", "B", "B", "B", "B", "N", "N", "N", "N", "N", "N", "N", "N", "B", "B", "B", "B", "B", "B", "B", "B", "N", "N", "N", "N", "N", "N", "N", "N", "B", "B", "B", "B", "B", "B", "B", "B", "N", "N", "N", "N", "N", "N", "N", "N", "B", "B", "B", "B", "B", "B", "B", "B", "N", "N", "N", "N", "N", "N", "N", "N", "B", "B", "B", "B", "B", "B", "B", "B", "N", "N", "N", "N", "N", "N", "N", "N", "B", "B", "B", "B", "B", "B", "B", "B", "N", "N", "N", "N", "N", "N", "N", "N", "B", "B", "B", "B", "B", "B", "B", "B", "N", "N", "N", "N", "N", "N", "N", "N", "B", "B", "B", "B", "B", "B", "B", "B", "N", "N", "N", "N", "B", "N", "Zr", "Zr", "Zr", "Zr", "Zr", "Ag", "Ag", "Ag", "Ag", "Ag", "Zr", "Zr", "Zr", "Zr", "Zr", "Zr", "Zr", "Zr", "Zr", "Zr", "Ag", "Ag", "Ag", "Ag", "Ag", "Zr", "Zr", "Zr", "Zr", "Zr", "Zr", "Zr", "Zr", "Zr", "Zr"], "cartesian_positions_angstrom": [[1.292, 7.867, -11.666], [-0.724, 1.976, -11.574], [-2.765, 6.084, -11.543], [0.226, 4.821, -11.475], [3.061, 3.788, -11.396], [-4.861, 4.854, -9.942], [2.497, 6.072, -9.522], [-2.097, 3.951, -9.52], [-0.534, 6.777, -9.476], [1.043, 2.876, -9.248], [3.539, 3.8, -9.056], [-2.125, 7.722, -8.437], [1.32, 7.634, -8.205], [-3.806, 5.282, -8.177], [-1.211, 2.55, -8.17], [1.257, 4.929, -8.132], [3.812, 4.976, -8.127], [-1.258, 5.241, -8.093], [-5.086, 5.126, -7.288], [-2.554, 5.213, -7.273], [0.006, 5.079, -7.269], [-2.484, 2.558, -7.234], [2.522, 5.055, -7.208], [-0.072, 2.542, -7.139], [2.431, 2.567, -7.111], [0.369, 7.67, -7.082], [0.03, 8.932, -6.358], [-2.542, 3.86, -6.327], [0.037, 6.405, -6.334], [2.569, 6.37, -6.317], [-0.009, 1.254, -6.302], [-2.577, 6.418, -6.295], [-0.019, 3.837, -6.284], [2.538, 3.822, -6.275], [-1.27, 6.403, -5.412], [-3.791, 3.837, -5.4], [-1.262, 8.93, -5.402], [-1.277, 3.844, -5.402], [1.268, 1.272, -5.389], [3.837, 6.37, -5.397], [1.309, 6.385, -5.383], [1.259, 3.834, -5.379], [-1.262, 7.663, -4.515], [-3.828, 5.103, -4.51], [-1.275, 5.122, -4.521], [-1.285, 2.553, -4.518], [3.839, 5.097, -4.514], [1.29, 7.668, -4.511], [1.269, 2.552, -4.504], [1.276, 5.111, -4.502], [5.113, 5.103, -3.604], [-0.006, 2.555, -3.605], [-2.547, 2.556, -3.602], [-2.546, 5.114, -3.603], [2.558, 2.553, -3.604], [2.561, 5.108, -3.603], [-0.002, 5.116, -3.603], [0.011, 7.667, -3.602], [0.0, 1.278, -2.71], [0.0, 3.832, -2.71], [-2.555, 3.832, -2.71], [-2.555, 6.387, -2.71], [2.555, 3.832, -2.71], [2.555, 6.387, -2.71], [0.0, 6.387, -2.71], [0.0, 8.942, -2.71], [-3.832, 3.832, -1.807], [1.278, 1.278, -1.807], [3.832, 6.387, -1.807], [-1.278, 3.832, -1.807], [-1.278, 6.387, -1.807], [3.832, 3.832, -1.807], [1.278, 3.832, -1.807], [1.278, 6.387, -1.807], [-3.832, 5.11, -0.903], [1.278, 2.555, -0.903], [-1.278, 2.555, -0.903], [-1.278, 5.11, -0.903], [-1.278, 7.665, -0.903], [3.832, 5.11, -0.903], [1.278, 5.11, -0.903], [1.278, 7.665, -0.903], [-2.555, 2.555, 0.0], [-2.555, 5.11, 0.0], [5.11, 5.11, 0.0], [0.0, 2.555, 0.0], [0.0, 5.11, 0.0], [0.0, 7.665, 0.0], [2.555, 2.555, 0.0], [2.555, 5.11, 0.0], [-2.555, 3.832, 0.903], [-2.555, 6.387, 0.903], [0.0, 1.278, 0.903], [0.0, 3.832, 0.903], [0.0, 6.387, 0.903], [0.0, 8.942, 0.903], [2.555, 3.832, 0.903], [2.555, 6.387, 0.903], [3.832, 6.387, 1.807], [-1.278, 3.832, 1.807], [-3.832, 3.832, 1.807], [1.278, 1.278, 1.807], [1.278, 3.832, 1.807], [1.278, 6.387, 1.807], [-1.278, 6.387, 1.807], [3.832, 3.832, 1.807], [-1.278, 2.555, 2.71], [-1.278, 5.11, 2.71], [-3.832, 5.11, 2.71], [1.278, 2.555, 2.71], [1.278, 5.11, 2.71], [1.278, 7.665, 2.71], [-1.278, 7.665, 2.71], [3.832, 5.11, 2.71], [5.113, 5.121, 3.604], [-0.005, 2.55, 3.607], [2.556, 7.659, 3.611], [-2.553, 5.105, 3.609], [2.554, 2.557, 3.602], [2.554, 5.114, 3.606], [-0.001, 5.112, 3.603], [0.008, 7.664, 3.599], [2.553, 3.84, 4.505], [-2.559, 6.381, 4.51], [0.022, 8.952, 4.507], [2.554, 6.39, 4.53], [-2.553, 3.817, 4.524], [-0.008, 3.827, 4.512], [0.012, 6.387, 4.516], [-0.014, 1.278, 4.536], [-1.262, 8.959, 5.358], [-1.269, 6.401, 5.367], [1.266, 3.822, 5.389], [1.275, 1.295, 5.402], [-1.284, 3.82, 5.4], [-3.817, 3.842, 5.422], [1.29, 6.376, 5.424], [3.809, 6.388, 5.441], [-1.257, 7.699, 6.223], [-1.283, 5.082, 6.283], [1.273, 2.546, 6.292], [3.817, 5.092, 6.309], [1.282, 5.108, 6.328], [-3.81, 5.109, 6.362], [1.282, 7.65, 6.379], [-1.301, 2.564, 6.387], [2.597, 2.743, 7.096], [-2.504, 5.343, 7.104], [2.563, 4.796, 7.181], [-0.068, 7.694, 7.221], [-2.58, 2.638, 7.226], [0.005, 5.091, 7.235], [5.043, 5.095, 7.278], [0.05, 2.549, 7.301], [-0.332, 6.37, 8.08], [0.165, 3.824, 8.103], [-0.035, 1.254, 8.129], [-0.124, 8.944, 8.158], [-1.93, 6.493, 8.31], [-2.644, 2.993, 8.629], [2.338, 3.607, 9.279], [-3.733, 5.288, 9.413], [3.474, 6.545, 9.556], [-0.788, 4.593, 9.734], [0.378, 7.612, 9.755], [0.373, 2.447, 11.448], [1.436, 5.437, 11.452], [-1.878, 6.722, 11.472], [4.338, 4.503, 11.548], [-2.739, 3.449, 11.716], [3.379, 6.545, 13.521], [2.331, 3.497, 13.53], [-3.792, 5.545, 13.462], [0.272, 7.526, 13.499], [-0.688, 4.539, 13.49], [-2.769, 3.495, 15.574], [1.324, 5.524, 15.636], [0.305, 2.459, 15.624], [4.399, 4.501, 15.605], [-1.749, 6.549, 15.632], [-3.772, 5.52, 17.58], [0.324, 7.581, 17.575], [-0.733, 4.494, 17.581], [3.361, 6.572, 17.557], [2.336, 3.482, 17.589], [-2.746, 3.464, 19.594], [1.319, 5.538, 19.56], [0.292, 2.468, 19.57], [4.397, 4.507, 19.498], [-1.737, 6.542, 19.553], [-3.809, 5.518, 21.662], [0.298, 7.601, 21.678], [-0.726, 4.549, 21.705], [3.404, 6.462, 21.704], [2.367, 3.485, 21.614]]}, "structure_relaxed_in_r2scan": {"lattice_angstrom": [[5.11, 5.11, 0.0], [-5.11, 5.11, 0.0], [1.13, 0.652, 35.303]], "species": ["Ag", "Ag", "Ag", "Ag", "Ag", "Zr", "Zr", "Zr", "Zr", "Zr", "B", "N", "N", "N", "N", "N", "N", "N", "B", "B", "B", "B", "B", "B", "B", "B", "N", "N", "N", "N", "N", "N", "N", "N", "B", "B", "B", "B", "B", "B", "B", "B", "N", "N", "N", "N", "N", "N", "N", "N", "B", "B", "B", "B", "B", "B", "B", "B", "N", "N", "N", "N", "N", "N", "N", "N", "B", "B", "B", "B", "B", "B", "B", "B", "N", "N", "N", "N", "N", "N", "N", "N", "B", "B", "B", "B", "B", "B", "B", "B", "N", "N", "N", "N", "N", "N", "N", "N", "B", "B", "B", "B", "B", "B", "B", "B", "N", "N", "N", "N", "N", "N", "N", "N", "B", "B", "B", "B", "B", "B", "B", "B", "N", "N", "N", "N", "N", "N", "N", "N", "B", "B", "B", "B", "B", "B", "B", "B", "N", "N", "N", "N", "N", "N", "N", "N", "B", "B", "B", "B", "B", "B", "B", "B", "N", "N", "N", "N", "B", "N", "Zr", "Zr", "Zr", "Zr", "Zr", "Ag", "Ag", "Ag", "Ag", "Ag", "Zr", "Zr", "Zr", "Zr", "Zr", "Zr", "Zr", "Zr", "Zr", "Zr", "Ag", "Ag", "Ag", "Ag", "Ag", "Zr", "Zr", "Zr", "Zr", "Zr", "Zr", "Zr", "Zr", "Zr", "Zr"], "cartesian_positions_angstrom": [[1.292, 7.858, -11.675], [-0.815, 2.078, -11.658], [-2.746, 6.061, -11.561], [0.184, 4.903, -11.581], [3.057, 3.777, -11.465], [-4.952, 4.955, -10.051], [2.546, 6.075, -9.554], [-2.318, 3.959, -9.395], [-0.54, 6.742, -9.463], [1.009, 2.958, -9.282], [3.581, 3.768, -9.033], [-2.166, 7.713, -8.462], [1.361, 7.634, -8.193], [-3.834, 5.256, -8.207], [-1.181, 2.554, -8.189], [1.251, 4.936, -8.163], [3.819, 4.966, -8.139], [-1.268, 5.244, -8.101], [-5.078, 5.115, -7.308], [-2.561, 5.234, -7.274], [0.01, 5.077, -7.284], [-2.46, 2.537, -7.243], [2.518, 5.046, -7.228], [0.004, 2.546, -7.157], [2.346, 2.563, -7.144], [0.36, 7.674, -7.115], [0.032, 8.925, -6.369], [-2.542, 3.856, -6.341], [0.031, 6.41, -6.35], [2.579, 6.363, -6.328], [-0.008, 1.251, -6.317], [-2.592, 6.417, -6.302], [-0.017, 3.838, -6.29], [2.525, 3.82, -6.291], [-1.276, 6.412, -5.436], [-3.791, 3.843, -5.422], [-1.275, 8.922, -5.435], [-1.281, 3.848, -5.425], [1.256, 1.266, -5.404], [3.842, 6.365, -5.422], [1.312, 6.382, -5.411], [1.255, 3.84, -5.394], [-1.268, 7.666, -4.523], [-3.832, 5.105, -4.511], [-1.278, 5.127, -4.522], [-1.282, 2.553, -4.518], [3.841, 5.092, -4.521], [1.292, 7.667, -4.517], [1.265, 2.552, -4.5], [1.276, 5.116, -4.506], [5.112, 5.103, -3.612], [-0.008, 2.554, -3.611], [-2.544, 2.554, -3.612], [-2.551, 5.114, -3.613], [2.554, 2.555, -3.614], [2.561, 5.106, -3.612], [-0.002, 5.117, -3.612], [0.006, 7.666, -3.615], [0.0, 1.278, -2.71], [0.0, 3.832, -2.71], [-2.555, 3.832, -2.71], [-2.555, 6.387, -2.71], [2.555, 3.832, -2.71], [2.555, 6.387, -2.71], [0.0, 6.387, -2.71], [0.0, 8.942, -2.71], [-3.832, 3.832, -1.807], [1.278, 1.278, -1.807], [3.832, 6.387, -1.807], [-1.278, 3.832, -1.807], [-1.278, 6.387, -1.807], [3.832, 3.832, -1.807], [1.278, 3.832, -1.807], [1.278, 6.387, -1.807], [-3.832, 5.11, -0.903], [1.278, 2.555, -0.903], [-1.278, 2.555, -0.903], [-1.278, 5.11, -0.903], [-1.278, 7.665, -0.903], [3.832, 5.11, -0.903], [1.278, 5.11, -0.903], [1.278, 7.665, -0.903], [-2.555, 2.555, 0.0], [-2.555, 5.11, 0.0], [5.11, 5.11, 0.0], [0.0, 2.555, 0.0], [0.0, 5.11, 0.0], [0.0, 7.665, 0.0], [2.555, 2.555, 0.0], [2.555, 5.11, 0.0], [-2.555, 3.832, 0.903], [-2.555, 6.387, 0.903], [0.0, 1.278, 0.903], [0.0, 3.832, 0.903], [0.0, 6.387, 0.903], [0.0, 8.942, 0.903], [2.555, 3.832, 0.903], [2.555, 6.387, 0.903], [3.832, 6.387, 1.807], [-1.278, 3.832, 1.807], [-3.832, 3.832, 1.807], [1.278, 1.278, 1.807], [1.278, 3.832, 1.807], [1.278, 6.387, 1.807], [-1.278, 6.387, 1.807], [3.832, 3.832, 1.807], [-1.278, 2.555, 2.71], [-1.278, 5.11, 2.71], [-3.832, 5.11, 2.71], [1.278, 2.555, 2.71], [1.278, 5.11, 2.71], [1.278, 7.665, 2.71], [-1.278, 7.665, 2.71], [3.832, 5.11, 2.71], [5.112, 5.112, 3.615], [-0.003, 2.555, 3.617], [2.552, 7.664, 3.614], [-2.558, 5.108, 3.61], [2.55, 2.561, 3.606], [2.551, 5.114, 3.612], [0.004, 5.108, 3.612], [0.01, 7.663, 3.609], [2.546, 3.841, 4.5], [-2.562, 6.384, 4.5], [0.015, 8.949, 4.51], [2.562, 6.397, 4.524], [-2.562, 3.823, 4.518], [-0.007, 3.826, 4.521], [0.018, 6.385, 4.512], [-0.007, 1.277, 4.527], [-1.272, 8.952, 5.377], [-1.261, 6.402, 5.37], [1.266, 3.823, 5.421], [1.266, 1.288, 5.422], [-1.291, 3.823, 5.417], [-3.826, 3.841, 5.438], [1.298, 6.384, 5.436], [3.817, 6.387, 5.451], [-1.264, 7.689, 6.227], [-1.267, 5.086, 6.282], [1.278, 2.536, 6.314], [3.802, 5.098, 6.312], [1.289, 5.121, 6.335], [-3.815, 5.104, 6.369], [1.272, 7.661, 6.375], [-1.305, 2.566, 6.387], [2.598, 2.597, 7.119], [-2.492, 5.385, 7.082], [2.554, 4.856, 7.186], [-0.078, 7.688, 7.239], [-2.586, 2.662, 7.229], [0.017, 5.09, 7.246], [4.998, 5.093, 7.301], [0.043, 2.548, 7.336], [-0.331, 6.371, 8.087], [0.169, 3.836, 8.134], [-0.044, 1.24, 8.165], [-0.165, 8.922, 8.16], [-1.945, 6.454, 8.317], [-2.651, 3.005, 8.62], [2.418, 3.716, 9.26], [-3.743, 5.113, 9.338], [3.554, 6.677, 9.655], [-0.71, 4.724, 9.766], [0.395, 7.594, 9.839], [0.405, 2.552, 11.538], [1.5, 5.512, 11.515], [-1.916, 6.763, 11.493], [4.346, 4.553, 11.608], [-2.707, 3.572, 11.797], [3.395, 6.617, 13.576], [2.354, 3.56, 13.597], [-3.8, 5.617, 13.528], [0.282, 7.613, 13.522], [-0.671, 4.61, 13.538], [-2.76, 3.561, 15.625], [1.334, 5.615, 15.696], [0.303, 2.541, 15.685], [4.409, 4.566, 15.693], [-1.732, 6.618, 15.68], [-3.765, 5.591, 17.637], [0.335, 7.642, 17.678], [-0.725, 4.563, 17.653], [3.368, 6.646, 17.664], [2.34, 3.562, 17.66], [-2.743, 3.546, 19.673], [1.328, 5.596, 19.669], [0.303, 2.543, 19.668], [4.41, 4.59, 19.61], [-1.756, 6.613, 19.618], [-3.793, 5.599, 21.776], [0.309, 7.675, 21.755], [-0.748, 4.634, 21.794], [3.4, 6.568, 21.791], [2.381, 3.524, 21.748]]}}], "notes_on_the_results": {"notes": ["the search could add or remove atoms at the chemical potentials given, as if from a reservoir, and the interface energy includes what that gained; had the two crystals been their only source, with pure elements left over, the same cells would give 2.58 J/m², or less if those elements reacted in turn"]}, "run_times": ["structure search with the learned potential PET-MAD (195 atoms): 997 s on 16 vCPUs (Intel Xeon).", "r²SCAN relaxation in our DFT code (195 atoms): 583 s on 16 vCPUs (Intel Xeon).", "r²SCAN single point in our DFT code (195 atoms): 686 s on 16 vCPUs (Intel Xeon)."]}